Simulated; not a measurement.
{"formula": "Cu3TaS4", "space_group": "P-43m", "property": "point defect", "of": {"defect": "Cu on Ta's site"}, "method": {"name": "HSE06 supercell at one k-point, with the atoms held where r²SCAN left them after a search in PBEsol, and corrected for its size", "program": "VASP 6.6.1, with our DFT code for the band gap and the permittivities, and pydefect 0.10.1 for the correction"}, "notes": ["Where Cu has a partly filled d or f shell, its levels are less sure, since its structures and spins come from semilocal functionals, and a hybrid too can misplace such a shell.", "Each charge's spin was chosen at a k-point that splits degenerate levels, and in PBEsol unless another came close there, so a higher one may be the true one. Only the nearest neighbours are listed, so longer bonds may be left out.", "The remaining notes are on the crystal's structure and ground state.", "r²SCAN puts Cu's and Ag's filled d levels too high, so such a compound's gap is typically 0.6 to 1.1 eV too narrow, and can close."], "caution": "Some of these results are doubtful; see the notes after them.", "values": {"host_band_gap_eV": 2.92, "stable_charges": [0, -1, -2], "transition_levels": [{"charges": "0/-1", "above_valence_band_eV": 0.79, "below_conduction_band_eV": 2.13}, {"charges": "-1/-2", "above_valence_band_eV": 2.05, "below_conduction_band_eV": 0.87}]}, "structure": {"cell": {"a": 5.493}, "sites": [["Cu", "3c", 0, 0.5, 0.5], ["Ta", "1b", 0.5, 0.5, 0.5], ["S", "4e", 0.2576, 0.2576, 0.2576]], "relaxed_in": "r²SCAN", "starting_structure": "a calculated one from the Materials Project"}, "ground_state": {"method": "r²SCAN", "program": "our DFT code", "energy_above_hull_meV_per_atom": 0, "magnetic_order": "none"}, "notes_on_the_results": {"notes": ["Charges from +2 to −4 were calculated, in a supercell of 48 atoms whose images lie 9.5 Å apart. There, at one mean-value k-point, away from Γ, VASP relaxed 21 defect structures with PBEsol, and then, with r²SCAN, the best at each charge that the defect held. A relaxation stops, often at its first step in the second functional, once it is predicted to gain under 4 meV more in the first or 8 meV in the second, and that gain is counted. One that runs out of steps may have up to 50 meV left. The size correction (after Kumagai and Oba) uses a static permittivity of 6.1.", "VASP then ran HSE06 on six of the defect's structures and on the perfect cell, with the atoms held. Those are the states that were stable in r²SCAN or might become so, with any other spin that lay lowest in PBEsol but that neither of the two could hold, and the hybrid hasn't tested any other charge. The valence-band top is the perfect cell's highest level, moved by r²SCAN's step from its k-point to the true top, and the gap of 2.9 eV is HSE06's by our DFT code. These values leave out spin–orbit coupling, which narrows the ground state's gap by 0.05 eV.", "As the Fermi level rises through the gap, the defect's charge goes from 0 to −1, then −2. (0/−1) lies 0.79 eV above the valence-band top and 2.13 eV below the conduction-band bottom. (−1/−2) lies 2.05 eV above the valence-band top and 0.87 eV below the conduction-band bottom. No positive state was found to be stable in the gap (though the crossing (+1/0) lies only 0.05 eV inside the valence band).", "Counting from the valence-band top, the study from r²SCAN's energies, in the same gap, has (+1/0) at 0.47 eV; (0/−1) at 1.19 eV; (−1/−2) at 2.29 eV.", "At a charge of −2, with two unpaired electrons and 68% of the atoms' spin on one Cu and four S, it has 4 S at 2.33 Å and 6 Cu at 2.55 to 2.77 Å, where Ta had 4 S at 2.31 Å and 6 Cu at 2.75 Å. At a charge of −1, with three unpaired electrons and 65% of the atoms' spin on one Cu and four S, it has 4 S at 2.28 to 2.30 Å and 6 Cu at 2.63 to 2.71 Å, where Ta had 4 S at 2.31 Å and 6 Cu at 2.75 Å. At a charge of 0, with two unpaired electrons and 55% of the atoms' spin on two S and two Cu, it has 4 S at 2.27 Å and 6 Cu at 2.63 to 2.67 Å, where Ta had 4 S at 2.31 Å and 6 Cu at 2.75 Å.", "HSE06 often makes so wide a gap too narrow, by a few tenths of an eV or, in the widest, by over 2 eV, so levels may lie further from one edge or both than is given, and one just inside the true gap may be missed."], "on_the_method": {"known_error": "This sort of defect wasn't checked systematically, but donors' levels deeper than 0.1 eV were 0.3 eV from measured ones on average, and anion vacancies' 0.5 eV."}}, "run_times": {"this_property": ["Our DFT code, r²SCAN single point (8 atoms, 54 k-points): 5 s on 4 vCPUs (AMD EPYC 9R45).", "Our DFT code, HSE06 single point with band energies (8 atoms, 54 k-points, bands at 4 k-points): 18 s on 16 vCPUs (AMD EPYC).", "Our DFT code, r²SCAN single point with band energies (8 atoms, 108 k-points, bands at 4 k-points): 3 s on 4 vCPUs (AMD EPYC).", "Our DFT code, r²SCAN DFPT Γ-point phonons, permittivity and Born charges with their ground state (8 atoms, 5×5×5 k-mesh, further k-points of its own for the field's response): 19 s on 16 vCPUs (AMD EPYC).", "pydefect, finite-size charge corrections, 28 runs: 2 to 4 s each on 4 vCPUs, summing to 59 s.", "Its runs, timed or not, include those on the perfect crystal, and the semilocal search for the defect's structures."]}}